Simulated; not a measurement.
{"formula": "BiSCl", "space_group": "Pnma", "property": "an insulator's quasiparticle gap, as photoemission measures it", "method": {"name": "G₀W₀, starting from the crystal as relaxed in r²SCAN+rVV10", "program": "dft", "settings": {"start": "r²SCAN"}, "as_run": ["G₀W₀ from r²SCAN, by the DFT code, on the structure that r²SCAN+rVV10 relaxed in the DFT code, with the screening's full dependence on frequency and without spin–orbit coupling or phonons."], "by_quantity": ["band gap, least direct gap: G₀W₀ from r²SCAN"], "in_general": "One step of many-body perturbation theory corrects a starting functional's band edges for screened exchange and correlation. Excitons, phonons and spin–orbit coupling, which usually lower absorption edges, are left out. Started from r²SCAN it averaged 0.1 eV above 24 simple solids' measured gaps, and started from HSE06 0.3, scattering by 0.2. From r²SCAN, shallow filled d levels left gaps too narrow, by 1.4 eV in CuCl and 0.5 in ZnO, probably partly because our basis is incomplete. The DFT code calculates the quasiparticle levels. Our own scripts extrapolate them in plane waves and k-points, interpolate the corrections onto the crystal's denser bands, and for heavy atoms may estimate spin–orbit coupling from its effect in r²SCAN."}, "notes": ["G₀W₀ from r²SCAN, by the DFT code, on the structure that r²SCAN+rVV10 relaxed in the DFT code, with the screening's full dependence on frequency and without spin–orbit coupling or phonons."], "values": {"band_gap_by_G₀W₀_from_r²SCAN_in_eV": 2.83, "least_direct_gap_by_G₀W₀_from_r²SCAN_in_eV": 2.91, "excess_of_the_least_direct_gap_over_the_band_gap_by_G₀W₀_from_r²SCAN_in_eV": 0.09}, "structure": {"cell": {"a": 7.815, "b": 3.99, "c": 9.898}, "sites": [["Bi", "4c", 0.1394, 0.25, 0.1342], ["S", "4c", 0.3225, 0.25, 0.451], ["Cl", "4c", 0.0175, 0.25, 0.6909]], "relaxed_in": "r²SCAN+rVV10", "starting_structure": "a measured one from the Crystallography Open Database"}, "notes_on_the_results": {"notes": ["Band gap by G₀W₀: 2.83 eV, indirect, from a point near k = (0, 0.19, 0) to Γ. At their nearest, the two edges' k-points lie 0.30 Å⁻¹ apart. The least direct gap is 2.91 eV, at Γ. Here k is in the reciprocal axes of the conventional cell.", "In r²SCAN without rVV10, G₀W₀'s two edge states lie 2.16 eV apart. With bare exact exchange in place of r²SCAN's exchange and correlation they would lie 7.6 eV apart, so screening takes back 4.8 eV. The quasiparticles' weights Z are 0.76 at the top and 0.80 at the bottom.", "Convergence: 20 k-points, with the screening and the empty bands cut off at 100 eV, give an unconverged 2.71 eV. Extrapolating the mesh, from 8 and 20 points, changes that by −0.02 eV. Extrapolating the basis, by runs with harder PAW files and cutoffs of up to 260 eV on a coarser mesh, and by a remainder that is fitted to higher cutoffs in small cells, changes it by +0.13 eV. The numerical error is about ±0.06 eV, mostly from the basis.", "Spin–orbit coupling narrows r²SCAN's gap by 0.65 eV, and with its effect on each edge G₀W₀ would give about 2.18 eV."], "on_the_method": {"caveats": ["The numerical error is about ±0.06 eV, mostly from the basis."], "uncertainty_of_the_calculation": {"band gap": "0.06 eV"}}}, "run_times": {"this_calculation": ["G₀W₀@r²SCAN quasiparticle energies with their ground state, 4 runs (12 atoms): from 11 s (2 k-points, 757 bands, 100 eV screening cutoff) to 33 s (2 k-points, 1,557 bands, 165 eV screening cutoff) on 4 vCPUs (AMD EPYC), summing to 92 s.", "G₀W₀@r²SCAN quasiparticle energies with their ground state, 2 runs (12 atoms): 37 s (20 k-points, 757 bands, 100 eV screening cutoff) and 67 s (2 k-points, 3,010 bands, 260 eV screening cutoff) on 16 vCPUs (Intel Xeon).", "r²SCAN+rVV10 single point with band energies, 2 runs (12 atoms, 36 k-points): 6 s (bands at 8 k-points) and 6 s (bands at 2 k-points) on 4 vCPUs (AMD EPYC).", "r²SCAN single point, 2 runs (12 atoms): 6 s (36 k-points) and 9 s (126 k-points) on 4 vCPUs (AMD EPYC).", "r²SCAN single point with band energies (12 atoms, 36 k-points, bands at 68 k-points): 13 s on 16 vCPUs (Intel Xeon).", "r²SCAN single point with band energies, 2 runs (12 atoms, 36 k-points): 5 s (bands at 2 k-points) and 7 s (bands at 21 k-points) on 4 vCPUs (AMD EPYC).", "r²SCAN+SOC single point with band energies (12 atoms, 36 k-points, with a search for the band edges over many further k-points): 10 s on 16 vCPUs (AMD EPYC).", "Together these used 43 vCPU-minutes."]}}